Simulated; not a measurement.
{"formula": "Cs2(C6HO4Cl2)2(C6H2O4Cl2)·6H2O", "space_group": "P-1", "property": "Bader charges", "method": {"name": "r²SCAN+rVV10, with Bader's analysis of the density", "program": "our DFT code", "known_error": "In our tests on over 100 crystals, our DFT code's and VASP's mean charges of an element differed by 0.01 e in the median, and by about 0.3 e at most, in perchlorates, where our DFT code's match a calculation with all the electrons."}, "notes": ["Sites are numbered by element in the order of the structure's list, and are given only where an element's atoms differ by 0.05 e or more.", "A Bader charge is not an oxidation state: in a salt it's usually smaller, and in an alloy it also counts how the atoms share the space.", "Our own script averages the atoms' charges, and gives any maximum of the density on a bond between two like atoms of a non-metal or metalloid to those atoms.", "The remaining notes are on the crystal's structure and ground state.", "The gap in r²SCAN+rVV10 is typically 20 to 30% too narrow, by our tests."], "caution": "The crystal's structure or ground state is in some doubt; see the notes after the results.", "values": {"mean_charges_e": {"Cs": 0.91, "H": 0.65, "C": 0.62, "O": -1.22, "Cl": -0.21}, "charges_of_unlike_sites_e": {"C1": 0.08, "C2": 1.0, "C3": 0.76, "C4": 0.99, "C5": 0.02, "C6": 0.96, "C7": 0.73, "C8": 0.07, "C9": 0.95, "O1": -1.27, "O2": -1.25, "O3": -1.22, "O4": -1.19, "O5": -1.19, "O6": -1.2, "O7": -1.27, "O8": -1.23, "O9": -1.21}, "mean_basin_volumes_Å3": {"Cs": 35.7, "H": 1.6, "C": 7.2, "O": 16.8, "Cl": 27.2}}, "structure": {"cell": {"a": 9.255, "b": 9.235, "c": 9.508, "alpha": 93.36, "beta": 97.75, "gamma": 118.62}, "sites": [["Cs", "2i", 0.1714, 0.2627, 0.0512], ["H", "2i", 0.0087, 0.6635, 0.4561], ["H", "2i", 0.0449, 0.9454, 0.6909], ["H", "2i", 0.0872, 0.2168, 0.4182], ["H", "2i", 0.1582, 0.4851, 0.5151], ["H", "2i", 0.1471, 0.0396, 0.4056], ["H", "2i", 0.2337, 0.4019, 0.7056], ["H", "2i", 0.3691, 0.5559, 0.817], ["H", "2i", 0.4326, 0.3664, 0.7957], ["C", "2i", 0.3194, 0.7922, 0.1636], ["C", "2i", 0.3221, 0.9451, 0.1402], ["C", "2i", 0.3356, 0.9847, 0.4688], ["C", "2i", 0.3576, 0.8365, 0.4936], ["C", "2i", 0.3625, 0.9143, 0.8147], ["C", "2i", 0.3676, 0.0679, 0.8008], ["C", "2i", 0.4624, 0.7793, 0.1832], ["C", "2i", 0.475, 0.1387, 0.476], ["C", "2i", 0.4934, 0.1016, 0.1496], ["O", "2i", 0.0756, 0.1268, 0.3479], ["O", "2i", 0.1088, 0.3723, 0.5405], ["O", "2i", 0.1807, 0.9489, 0.4432], ["O", "2i", 0.1953, 0.9576, 0.1131], ["O", "2i", 0.2304, 0.6996, 0.485], ["O", "2i", 0.2439, 0.0895, 0.7766], ["O", "2i", 0.3134, 0.4339, 0.7967], ["O", "2i", 0.4552, 0.6363, 0.1917], ["O", "2i", 0.4926, 0.2318, 0.1247], ["Cl", "2i", 0.1266, 0.6189, 0.1532], ["Cl", "2i", 0.1701, 0.7366, 0.7952], ["Cl", "2i", 0.4564, 0.3124, 0.4527]], "relaxed_in": "r²SCAN+rVV10", "starting_structure": "a measured one from the Crystallography Open Database"}, "ground_state": {"method": "r²SCAN+rVV10", "program": "our DFT code", "energy_above_hull_meV_per_atom": 219, "magnetic_order": "none"}, "notes_on_the_results": {"notes": ["The remaining notes are on the crystal's structure and ground state.", "Its volume ends 7% smaller than in the measured structure from which it began.", "The crystal's strongest bonds, judged by their lengths, formed layers before its relaxation, and now form a three-dimensional network."]}, "run_times": {"this_property": ["Our DFT code, r²SCAN+rVV10 single point with Bader charges (60 atoms, 60 k-points): 49 s on 16 vCPUs (AMD EPYC)."]}}